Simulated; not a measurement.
{"formula": "Sb2S3", "space_group": "Pnma", "property": "point defect", "of": {"defect": "Al on Sb's site", "site": ["Sb", "4c", 0.3525, 0.25, 0.9652]}, "method": {"name": "HSE06 supercell at one k-point, with the atoms relaxed from where r²SCAN+rVV10 left them after a search in PBEsol, and corrected for its size, with r²SCAN+rVV10's changes of energy in a larger supercell of 120 atoms", "program": "VASP 6.6.1, with our DFT code for the band gap and the permittivities, and pydefect 0.10.1 for the correction", "known_error": "This sort of defect wasn't checked systematically, but donors' levels deeper than 0.1 eV were 0.3 eV from measured ones on average, and anion vacancies' 0.5 eV; those tests had no larger supercell and no relaxation in the hybrid."}, "notes": ["Only the nearest neighbours are listed, so longer bonds may be left out. An element's sites are numbered in the order in which the structure lists them.", "The remaining notes are on the crystal's structure and ground state.", "The gap in r²SCAN+rVV10 is typically 20 to 30% too narrow, by our tests."], "caution": "Some of these results are doubtful; see the notes after them.", "values": {"host_band_gap_eV": 1.83, "stable_charges": [0, -2], "further_charges_may_be_stable": true, "transition_levels": [{"charges": "0/-2", "above_valence_band_eV": 1.57, "below_conduction_band_eV": 0.27}]}, "structure": {"cell": {"a": 11.472, "b": 3.841, "c": 11.215}, "sites": [["Sb", "4c", 0.029, 0.25, 0.1734], ["Sb", "4c", 0.3525, 0.25, 0.9652], ["S", "4c", 0.0496, 0.25, 0.6224], ["S", "4c", 0.2048, 0.25, 0.3092], ["S", "4c", 0.376, 0.25, 0.5607]], "relaxed_in": "r²SCAN+rVV10", "starting_structure": "a measured one from the Crystallography Open Database"}, "ground_state": {"method": "r²SCAN+rVV10", "program": "our DFT code", "energy_above_hull_meV_per_atom": 0, "magnetic_order": "none"}, "notes_on_the_results": {"notes": ["Charges from 0 to −2 were calculated, in a supercell of 60 atoms whose images lie 11.2 Å apart. There, at one mean-value k-point, away from Γ, VASP relaxed 27 defect structures with PBEsol, and then, with r²SCAN+rVV10, the best at each charge that the defect held. A relaxation stops, often at its first step in the second functional, once it is predicted to gain under 4 meV more in the first or 8 meV in the second, and that gain is counted. One that runs out of steps may have up to 50 meV left. The size correction (after Kumagai and Oba) uses a static permittivity of 11 to 124 by axis. Each of two sites of Sb had its own search through the charges. The numbers here are for the site Sb2, on which the defect costs least in r²SCAN+rVV10, to within 0.05 eV, at a charge of 0.", "VASP then relaxed the perfect cell and three of the defect's structures in HSE06, on the same lattice but without dispersion forces. The perfect cell's atoms moved by up to 0.04 Å, which gained 0.26 eV, and the defect's structures were given the same moves beforehand. The valence-band top is the perfect cell's highest level, moved by r²SCAN's step from its k-point to the true top. The gap of 1.83 eV is HSE06's by our DFT code on r²SCAN's structure, plus the 0.01 eV by which relaxing widened it at the cell's k-point. These values leave out spin–orbit coupling, which narrows the ground state's gap by 0.05 eV.", "With r²SCAN+rVV10, VASP also relaxed the states that are stable or nearly so in a larger supercell, of 120 atoms whose images lie 16.0 Å apart, and corrected them likewise. That changed their energies by −0.05 eV at 0, 0.00 eV at −1 and +0.12 eV at −2. HSE06 wasn't run in that cell, and its energies at those charges are given the same changes.", "As the Fermi level rises through the gap, the defect's charge goes from 0 to −2. (0/−2) lies 1.57 eV above the valence-band top and 0.27 eV below the conduction-band bottom. It takes more than one electron at once (negative U), and there the charge −1 lies 0.16 eV higher. No positive state was found to be stable in the gap.", "Counting from the valence-band top, the study from r²SCAN+rVV10's energies, in HSE06's gap of 1.82 eV on r²SCAN's structure, has (0/−2) at 1.50 eV.", "At a charge of −2, it has 6 S at 2.31 to 2.53 Å, where Sb had 5 S at 2.43 to 2.82 Å, and lies 0.3 Å off the site, and one S atom has moved 1.5 Å towards the defect's site. At a charge of 0, it has 5 S at 2.23 to 2.45 Å, where Sb had 5 S at 2.43 to 2.82 Å, and lies 0.7 Å off the site.", "The defect's own relaxation in HSE06 gained 0.02 eV at 0, 0.04 eV at −1 and 0.09 eV at −2.", "The following capture's numbers are only for information, and aren't settled, since one of its two states isn't counted as stable. At a charge of −2 the defect can capture a hole from the valence-band top, which frees 1.41 eV. The atoms then move, by 11.5 amu^½ Å in mass-weighted distance, and give 0.85 eV to phonons, so the emission peaks at 0.56 eV. Of that relaxation, 0.05 eV is the correction for the cell's size, mostly for the ions' polarisation beyond it. The motion and its forces are only those within the cell. By the forces that set off that motion, the phonons' mean energy is 13 meV, and so the Huang–Rhys factor is 64. That makes the band 0.25 eV wide at half its height in the cold, and 0.50 eV at 300 K. The two states' parabolas cross 0.09 eV up, which is the classical barrier to capture without light. Any error in HSE06's gap passes into these energies. This capture is at the level (−1/−2), 1.41 eV above the valence-band top and 0.42 eV below the conduction-band bottom. That isn't among the levels above, since the state at a charge of −1 misses being stable by 0.16 eV where it comes nearest. In that state, with one unpaired electron and 67% of the atoms' spin on one Sb, it has 6 S at 2.34 to 2.53 Å, where Sb had 5 S at 2.43 to 2.82 Å, and lies 0.3 Å off the site, and one S atom has moved 1.3 Å towards the defect's site.", "No run was made at a positive charge, since the search stops where PBEsol shows no level of the defect's own for more holes, so such a state isn't ruled out. That near the conduction-band bottom, and at so high a charge, (0/−2) may not lie in the gap at all, given the error of the correction for the cell's size.", "The levels on the other site are only for information, and are from r²SCAN+rVV10's energies in the first supercell, counted from HSE06's valence-band top. On Sb1 it costs 0.22 eV more in mid-gap, and has (0/−2) unsettled at 1.38 eV. So a lower state on another site may have been missed.", "The remaining notes are on the crystal's structure and ground state.", "Only estimates put some other structures of this formula higher, so one may still be lower. They rest partly on a stored DFT result in ABINIT's r²SCAN, shifted by a fit to the scale of our DFT code's r²SCAN+rVV10, and partly on a structure that a learned potential relaxed, and DFT didn't."]}, "run_times": {"this_property": ["Our DFT code, r²SCAN single point, 2 runs (20 atoms): 10 s (20 k-points) and 14 s (90 k-points) on 4 vCPUs.", "Our DFT code, r²SCAN single point with band energies, 6 runs (20 atoms): from 13 s (48 k-points, bands at 4 k-points) to 35 s (20 k-points, bands at 16 k-points) on 4 vCPUs, summing to 2.1 min.", "Our DFT code, HSE06 single point with band energies (20 atoms, 32 k-points, bands at 2 k-points): 1.9 min on 32 vCPUs (AMD EPYC).", "Our DFT code, r²SCAN DFPT Γ-point phonons, permittivity and Born charges with their ground state (20 atoms, 32 k-points, further k-points of its own for the field's response): 2.3 min on 16 vCPUs (AMD EPYC).", "Our DFT code, r²SCAN DFPT Γ-point phonons with their ground state (20 atoms, 126 k-points): 2.0 min on 16 vCPUs (AMD EPYC).", "pydefect, finite-size charge corrections, 26 runs: 2 to 5 s each on 4 vCPUs, summing to 74 s.", "Its runs, timed or not, include those on the perfect crystal, and the semilocal search for the defect's structures."]}}